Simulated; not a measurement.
{"formula": "Ba2Ir2Sn", "space_group": "C2/c", "property": "plasma frequency and Fermi velocity", "method": {"name": "r²SCAN", "program": "The DFT code and BoltzTraP2 26.3.1", "known_error": "In our tests on 28 metals, its plasma frequencies missed the measured ones by 13% in the median and were mostly too high, most of all in the magnets Fe and FeSn, at 1.7 and 2.6 times the measured."}, "notes": ["BoltzTraP2 interpolated the bands from 12650 irreducible k-points. The sums over the Fermi surface are at 300 K, without spin–orbit coupling. The plasma frequency is Drude's, unscreened. All electrons are taken to have one mean free path λ, which isn't calculated. Correlations that make electrons heavier are left out."], "caution": "Some of these results are doubtful; see the notes after them.", "structure": {"cell": {"a": 10.336, "b": 6.524, "c": 8.2, "beta": 101.9}, "sites": [["Ba", "8f", 0.144, 0.1331, 0.1384], ["Ir", "8f", 0.1463, 0.3461, 0.5071], ["Sn", "4e", 0, 0.583, 0.25]], "relaxed_in": "r²SCAN", "starting_structure": "a calculated one from the Alexandria database"}, "values": {"plasma_frequency_eV": 1.15, "rms_fermi_velocity_1e5_m_per_s": 2.81, "resistivity_times_mean_free_path_1e-16_ohm_m2": 122, "lowest_plasma_frequency_eV": 0.69, "highest_plasma_frequency_eV": 1.57, "resistivity_times_mean_free_path_along_best_axis_1e-16_ohm_m2": 73.9, "resistivity_times_mean_free_path_along_worst_axis_1e-16_ohm_m2": 262}, "ground_state": {"method": "r²SCAN", "program": "dft", "energy_above_hull_meV_per_atom": 98, "magnetic_order": "none"}, "notes_on_the_results": {"notes": ["The plasma frequency is 1.57 eV at 17° from a, 1.02 along b and 0.69 at 17° from the normal to the ab plane, with a root mean square of 1.15. On their own k-mesh, these sums have 0.17 states per eV and atom at the Fermi level.", "The resistivity times λ is 73.9 × 10⁻¹⁶ Ω m² at 17° from a, 136 along b and 262 at 17° from the normal to the ab plane, with a harmonic mean of 122.", "In this method it has few carriers, whose number rests on a slight overlap of the bands, so these figures are only rough.", "The remaining notes are on the crystal's structure and ground state.", "Spin–orbit coupling takes the ground state's density of states at the Fermi level from 0.21 to 0.15 per eV per atom."]}, "run_times": {"this_property": ["r²SCAN single point with band energies, 22 runs (10 atoms, 192 k-points): from 14 s (bands at 86 k-points) to 82 s (bands at 1,405 k-points) on 16 vCPUs (AMD EPYC), summing to 16 min.", "BoltzTraP2, band interpolation and Boltzmann transport, 4 runs (10 atoms, 4 bands): from 2 s (218 irreducible k-points) to 15 s (1,628 irreducible k-points) on 4 vCPUs (AMD EPYC), summing to 24 s.", "BoltzTraP2, band interpolation and Boltzmann transport, 2 runs (10 atoms, 4 bands): 42 s (4,426 irreducible k-points) and 7.2 min (12,650 irreducible k-points) on 32 vCPUs (Intel Xeon).", "Together these used 8.5 vCPU-hours."]}}